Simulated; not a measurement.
{"formula": "ZrAg9", "space_group": "C2/m", "property": "optical response and colour of a metal", "method": {"name": "r²SCAN", "program": "dft", "known_error": "In our tests on 21 metals, its reflectance near 633 nm missed the measured one by 4 percentage points in the median, but by 19 to 28 in copper, TiN and AuAl₂, and in an earlier test by 38 in VN."}, "notes": ["The spectrum is that of independent particles, without local fields or spin–orbit coupling. The free electrons' damping isn't calculated, but taken as 0.1 eV. The transitions between bands are smeared by 0.1 eV, and their lifetimes, which would smooth peaks and dips, are left out.", "A reflectance is a flat surface's at normal incidence, and the colour is that of its mirror reflection in daylight. They and ε are means over polarisations. The film is free-standing and has that mean ε, and the sunlight is AM1.5G. The sphere is far smaller than the wavelength, and a value for a range is a mean over photon energy. The dip is the lowest clear local minimum from 390 to 750 nm, and its place is only rough.", "r²SCAN puts the filled d bands of Ag too high, so any transitions from them begin too low, in a true metal by some tenths of an eV.", "The lowest plasmon is taken as the first energy at which ε₁ rises through zero with an ε₂ under 2, or under 5 if that zero is sharp. The strongest peak of energy loss can lie far higher. Over 8 eV ε₁ often grazes zero, so the plasmon can be many eV wide, and another zero could have counted. Its energy hasn't been tested against measurement."], "values": {"unscreened_plasma_energy_of_free_electrons_eV": 4.19, "least_unscreened_plasma_energy_over_polarisations_eV": 3.68, "polarisation_of_plasmon_and_onset": "in the direction in which the crystal conducts best", "lowest_plasmon_eV": 8.64, "interband_onset_eV": null, "reflectance_percent": {"450 nm": 66, "550 nm": 64, "633 nm": 63, "650 nm": 63}, "permittivity_at_633_nm": {"ε1": -7.6, "ε2": 24}, "dip_in_reflectance": {"wavelength_nm": 690, "reflectance_percent": 63}, "interband_ε2": {"0.5 eV": 47, "0.75 eV": 51, "1 eV": 43, "1.25 eV": 34, "1.5 eV": 29, "2 eV": 23, "3 eV": 8.2, "5 eV": 5.4}, "plasmonic_quality_−ε1/ε2_at_633_nm": 0.31, "colour_CIELAB": {"L*": 84, "a*": 0, "b*": -2, "C*": 2}, "sunlight_absorbed_by_an_opaque_piece_percent": 35, "daylight_through_a_10_nm_film_percent": 20, "width_of_hyperbolic_range_eV": 0.0, "absorption_of_a_small_sphere_in_water_um2_per_um3": {"400 to 700 nm": 16, "700 to 1350 nm": 4.4}, "mean_interband_ε2_from_800_to_2500_nm": 41}, "structure": {"cell": {"a": 9.219, "b": 4.084, "c": 9.404, "beta": 91.18}, "sites": [["Zr", "2a", 0, 0, 0], ["Ag", "2d", 0, 0.5, 0.5], ["Ag", "4i", 0.0996, 0, 0.3045], ["Ag", "4i", 0.2014, 0, 0.5995], ["Ag", "4i", 0.2989, 0, 0.8987], ["Ag", "4i", 0.401, 0, 0.2045]], "relaxed_in": "r²SCAN", "starting_structure": "a calculated one, made by putting other elements into a structure from the Materials Project or the Crystallography Open Database and relaxing it with the learned potential PET-OMat"}, "ground_state": {"method": "r²SCAN", "program": "dft", "energy_above_hull_meV_per_atom": 33, "magnetic_order": "none"}, "notes_on_the_results": {"notes": ["The free electrons' plasma energy is 4.19 eV (4.4 along b, 4.4 at 41° from a and 3.7 at 42° from c). The plasmon is given for light polarised in the direction in which the crystal conducts best. With the transitions between bands, the lowest plasmon lies at 8.64 eV, where that polarisation's ε₁ rises through zero and ε₂, with the free electrons' part, is 1.6.", "For light polarised in the direction in which the crystal conducts best, the ε₂ of the transitions between bands is already over 1 at 0.3 eV, the lowest energy that is looked at, so no onset is given. A clear window, in which it stays under 1 just above the plasmon, is looked for only where the plasmon lies under 5 eV.", "At 633 nm, depending on the polarisation, the reflectance runs from 63 to 65%, a contrast of 2 points.", "The absorption of a small sphere of it in water has no strong, clear peak between 0.5 and 5 eV, but rises to 78 μm² per μm³ by 5 eV. The sphere's plasmon needs ε₁ near −3.5 and a small ε₂.", "From 1.16 eV to 1.78 eV, ε₁ is negative for one polarisation and positive for another, and that is the widest of several such stretches. But to count as hyperbolic it has to be larger in size than ε₂ in both, and no such range is 0.05 eV wide. Within that stretch it comes nearest at 1.60 eV, where ε is −14 + 24i along b and 3.9 + 26i at 39° from a."]}, "run_times": {"this_property": ["r²SCAN single point with independent-particle optics (10 atoms, 384 k-points, 192-point k-mesh for the optics, 151 bands, k·p interpolation between the k-points): 52 s on 16 vCPUs (AMD EPYC)."]}}